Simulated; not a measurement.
{"formula": "MoO2", "space_group": "P4_2/mnm", "property": "phonon spectrum", "method": {"name": "harmonic phonons by finite displacements in r²SCAN+U", "program": "The DFT code for the forces and phonopy 4.13 for the interpolation, with our own scripts for the force constants and sums", "known_error": "In our tests on crystals that r²SCAN makes magnetic metals, the highest optical frequency at Γ, without any longitudinal shift, was typically 4% from the measured one and at worst 19% (12 crystals), but it gave a stable ferromagnet (hcp Co) a large imaginary mode in two programs."}, "notes": ["The force constants are from frozen waves at 10 distinct wavevectors, on a superlattice that is at least 9 Å across.", "Its magnetic state has less symmetry than its space group, as has any distortion that comes with it, which can split modes, and where it makes two kinds of one named point, the softer is listed.", "The electrons are smeared by 0.15 eV, which weakens any anomaly that comes from the Fermi surface.", "On a superlattice under 10 Å across the displacements may be off by 5% or more, since it has few of the long waves on which they rest.", "The sums over the modes are given whether or not the crystal survives to each temperature, and leave out anharmonicity, thermal expansion, the electrons' part and the spins' part.", "The k-points can move a metal's low modes far: in our tests a denser mesh raised one by half in one metal, and made a large imaginary one real in another.", "The spectrum is that of this magnetic state, and weak moments that the real metal lacks could hide an instability.", "An instability that the Fermi surface causes between the calculated wavevectors could be missed, as could a weak one to a uniform strain.", "The Debye temperature is that of a Debye spectrum with the same mean frequency, and can lie far from the usual one, which rests on the sound waves.", "The dispersion's lines are in the reciprocal axes of the conventional cell, and run from Γ up to the wave that doubles the primitive cell. A point with * is interpolated, which is least sure for the lowest branches, and can make a real mode imaginary. On a superlattice under 10 Å across, a low mode with * can be off by half or more, as one was in our test of HfVGe. The moments make some equivalent directions unlike. Each line is only one of those, and its indices don't say which.", "The remaining notes are on the crystal's structure and ground state.", "r²SCAN+U can choose the wrong magnetic order, or give one to a crystal that really has none."], "caution": "Some of these results are doubtful; see the notes after them.", "structure": {"cell": {"a": 4.655, "c": 3.201}, "sites": [["Mo", "2a", 0, 0, 0], ["O", "4f", 0.3033, 0.3033, 0]], "relaxed_in": "r²SCAN+U (U = 2.7 eV on Mo)", "starting_structure": "a calculated one from the Materials Project"}, "values": {"has_imaginary_modes": false, "highest_frequency_cm-1": 616, "optical_frequencies_at_gamma_cm-1": [156, 185, 303, 303, 367, 367, 388, 435, 435, 473, 526, 527, 542, 542, 576], "frequencies_at_zone_boundary_cm-1": {"M": [77, 77, 141, 141, 259, 259, 286, 286, 422, 422, 439, 439, 497, 497, 538, 538, 541, 541], "X": [132, 132, 177, 177, 224, 224, 298, 298, 402, 402, 434, 434, 478, 478, 554, 554, 608, 608], "A": [164, 164, 219, 219, 281, 281, 312, 312, 332, 332, 479, 479, 509, 509, 513, 513, 597, 597], "R": [178, 178, 198, 198, 291, 291, 344, 344, 358, 358, 480, 480, 490, 490, 518, 518, 594, 594], "Z": [192, 192, 219, 219, 313, 313, 333, 333, 341, 341, 443, 443, 488, 488, 492, 492, 611, 611]}, "dispersion_cm-1": {"(ζ, 0, 0)": {"ζ = 0": [0, 0, 0, 156, 185, 303, 303, 367, 367, 388, 435, 435, 473, 526, 527, 542, 542, 576], "ζ = 1/8*": [33, 56, 63, 164, 182, 297, 299, 359, 371, 394, 434, 435, 473, 520, 531, 542, 550, 584], "ζ = 1/4*": [67, 107, 121, 173, 182, 282, 290, 342, 381, 402, 432, 434, 473, 507, 540, 546, 570, 599], "ζ = 3/8*": [101, 149, 157, 169, 197, 256, 286, 320, 393, 405, 432, 434, 473, 491, 549, 552, 593, 610], "ζ = 1/2": [132, 132, 177, 177, 224, 224, 298, 298, 402, 402, 434, 434, 478, 478, 554, 554, 608, 608]}, "(ζ, ζ, 0)": {"ζ = 0": [0, 0, 0, 156, 185, 303, 303, 367, 367, 388, 435, 435, 473, 526, 527, 542, 542, 576], "ζ = 1/8*": [45, 48, 106, 172, 180, 282, 304, 350, 378, 398, 430, 438, 472, 517, 531, 550, 551, 588], "ζ = 1/4*": [72, 93, 165, 183, 206, 229, 302, 321, 405, 415, 422, 438, 476, 503, 532, 558, 562, 596], "ζ = 3/8*": [78, 128, 137, 149, 241, 242, 294, 296, 421, 427, 430, 432, 489, 497, 528, 547, 552, 572], "ζ = 1/2": [77, 77, 141, 141, 259, 259, 286, 286, 422, 422, 439, 439, 497, 497, 538, 538, 541, 541]}, "(0, 0, ζ)": {"ζ = 0": [0, 0, 0, 156, 185, 303, 303, 367, 367, 388, 435, 435, 473, 526, 527, 542, 542, 576], "ζ = 1/8*": [50, 51, 117, 180, 213, 294, 294, 357, 360, 385, 438, 439, 477, 524, 529, 532, 538, 586], "ζ = 1/4*": [106, 107, 220, 233, 271, 272, 273, 338, 341, 376, 441, 444, 484, 489, 513, 529, 563, 605], "ζ = 3/8*": [160, 160, 243, 244, 288, 301, 321, 322, 326, 361, 441, 446, 476, 487, 500, 512, 591, 616], "ζ = 1/2": [192, 192, 219, 219, 313, 313, 333, 333, 341, 341, 443, 443, 488, 488, 492, 492, 611, 611]}}, "density_of_states": {"bin_width_cm-1": 40, "percent_of_modes": [0, 1, 3, 5, 9, 8, 4, 12, 10, 4, 3, 10, 16, 5, 8, 3]}, "mean_frequency_cm-1": 371, "mean_frequency_by_element_cm-1": {"Mo": 243, "O": 435}, "debye_temperature_of_the_mean_frequency_K": 711, "widest_gap_cm-1": 0, "zero_point_energy_meV_per_atom": 69.0, "vibrational_free_energy_meV_per_atom": {"50 K": 69, "100 K": 68, "200 K": 62, "298 K": 48, "600 K": -28, "1000 K": -185}, "vibrational_entropy_J_per_K_mol_atoms": {"50 K": 0.5, "100 K": 2.8, "200 K": 9.7, "298 K": 16.4, "600 K": 31.3, "1000 K": 43.5}, "isochoric_heat_capacity_J_per_K_mol_atoms": {"50 K": 1.4, "100 K": 5.9, "200 K": 14.4, "298 K": 18.9, "600 K": 23.2, "1000 K": 24.3}, "isochoric_specific_heat_at_298_K_J_per_g_K": 0.443, "mean_on_site_force_constant_N_per_m": {"Mo": 396, "O": 192}, "rms_displacement_along_one_axis_at_298_K_Å": {"Mo": 0.051, "O": 0.069}, "rms_displacement_along_one_axis_at_0_K_Å": {"Mo": 0.03, "O": 0.053}, "rms_displacement_by_axis_at_298_K_Å": {"Mo": {"c": 0.048, "perpendicular to c": 0.052}, "O": {"c": 0.064, "perpendicular to c": 0.071}}}, "measured": ["Measured on MoO2 (P21/c): heat capacity 56 J/(mol K) (298 K).", "Measured on MoO2 (P21/c): heat capacity 55.98 J/(mol K) (298 K).", "Measured on MoO2 (monoclinic, P21/c): highest zone-centre phonon 740 cm⁻¹ (film, Raman spectroscopy).", "Measured on MoO2 (P21/c): standard entropy 46.29 J/(mol K) (298.15 K, evaluated compilation).", "Measured on MoO2 (P21/c): standard entropy 46.28 J/(mol K), or 15.43 J/(K·mol of atoms) (298 K)."], "ground_state": {"method": "r²SCAN+U", "program": "dft", "energy_above_hull_meV_per_atom": 0, "magnetic_order": "ferromagnetic"}, "notes_on_the_results": {"notes": ["The zone's boundary is listed only where a wave doubles the cell. The softest mode there has 87% of its kinetic energy on Mo and 13% on O, and moves the atoms mostly perpendicular to c. Mo moves furthest.", "The spectrum has no gap wider than 6 cm⁻¹.", "It's calculated as a metal, without LO–TO splitting, so if the real crystal has a gap, the top of each band of modes may be too low.", "The forces are those of its calculated ferromagnetic order at 0 K.", "The remaining notes are on the crystal's structure and ground state.", "The crystal's relaxation moved far from the starting structure.", "The crystal's relaxation began in space group P2_1/c with 12 atoms in the primitive cell, and ended within 0.03 Å of the higher symmetry of space group P4_2/mnm.", "Learned potentials relaxed some other structures of this formula and put them higher, and DFT didn't calculate them, so one may still be lower.", "The crystal comes out as a metal with its U, which suits insulators: a U favours moments, and an order of charges or orbitals that would open a gap can be missed.", "A U works against bonds between atoms of Mo or W, and favours moments in their place: in our tests with r²SCAN, it removed the pairs of MoO₂'s measured structure, and took the real La₂Mo₂O₇ from 9 to 67 meV per atom above the hull. Here such atoms have moments and lie near enough to bond, so those moments, the structure and any gap may be false, and the crystal may seem more stable than it is."]}, "run_times": {"this_property": ["r²SCAN+U single point, 41 runs (spin-polarised): from 13 s (12 atoms, 720 k-points) to 7.2 min (24 atoms, 360 k-points) on 16 vCPUs, summing to 2.2 h.", "phonopy, phonon spectrum and thermal properties from given force constants (6 atoms): 2 s on 4 vCPUs (AMD EPYC).", "phonopy, phonon density of states from given force constants (6 atoms): 1 s on 4 vCPUs (AMD EPYC).", "phonopy, phonon dispersion from given force constants (6 atoms): 1 s on 4 vCPUs (AMD EPYC).", "Together these used 35 vCPU-hours."]}}